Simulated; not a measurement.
{"formula": "LiNb2O4", "space_group": "Pnnm", "property": "band gap", "method": {"name": "HSE06, without phonons or spin–orbit coupling", "program": "dft", "known_error": "In our tests HSE06 left no gap in two magnets that are measured to have one of about 1 eV or more."}, "notes": ["The calculation keeps the crystal's symmetry, so it could miss a gap that needs orbitals or charges to order, or atoms to pair.", "An atomic sphere holds only a third to three quarters of a 4d or 5d ion's spin.", "The remaining notes are on the crystal's structure and ground state.", "Without a U, r²SCAN can turn an insulating oxide or halide with moments into a metal.", "r²SCAN can give a metal moments that are too large, or that the real one lacks, and can choose the wrong order."], "caution": "Some of these results are doubtful; see the notes after them.", "structure": {"cell": {"a": 5.101, "b": 10.465, "c": 2.933}, "sites": [["Li", "2a", 0, 0, 0], ["Nb", "4g", 0.3546, 0.2434, 0], ["O", "4g", 0.3018, 0.8628, 0], ["O", "4g", 0.329, 0.6286, 0]], "relaxed_in": "r²SCAN", "starting_structure": "a calculated one from the Materials Project"}, "values": {"band_gap_eV": 0.0, "sizes_of_the_largest_moments_within_atomic_spheres_μB": {"Nb": 0.17}}, "ground_state": {"method": "r²SCAN", "program": "dft", "energy_above_hull_meV_per_atom": 103, "band_gap_eV": 0.0, "magnetic_order": "ferromagnetic", "kind_of_order_is_decided_in_this_method": false}, "notes_on_the_results": {"notes": ["Neither spin has a gap at the Fermi level in HSE06.", "HSE06's state is the lower of two that were found with the d or f orbitals filled differently, by 3 meV per atom.", "HSE06's run for the gap ends with other moments than the ground state's: the net moment per formula unit goes from 0.21 to 0.70 μB.", "The remaining notes are on the crystal's structure and ground state.", "The magnetic order is undecided, since a rougher run with opposed spins, which are slight within the atomic spheres, ended near or below parallel spins and wasn't followed up."]}, "run_times": {"this_property": ["HSE06 single point with band energies, 2 runs (14 atoms, 120 k-points, bands at 11 k-points, spin-polarised): 6.5 to 9.4 min each on 16 vCPUs (AMD EPYC).", "PBEsol+U single point, 2 runs (14 atoms, 20 k-points, spin-polarised): 7 to 11 s each on 4 vCPUs (AMD EPYC).", "PBEsol+U search for the lowest filling of the orbitals (14 atoms, 20 k-points, spin-polarised, light settings): 2.1 min on 4 vCPUs (AMD EPYC).", "PBEsol+U single point, 2 runs (14 atoms, 20 k-points, spin-polarised): 7 to 8 s each on 4 vCPUs (AMD EPYC).", "Together these used 4.4 vCPU-hours."]}}